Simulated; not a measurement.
{"formula": "Li2In2Te3Se", "space_group": "C2", "property": "spin–orbit splittings at the band edges", "method": {"name": "r²SCAN with spin–orbit coupling", "program": "dft", "known_error": "In our tests on 11 semiconductors with no atom heavier than tellurium, r²SCAN's split-off energies were typically 5% under the measured ones (in Carrier and Wei, arXiv:cond-mat/0403409), while its gaps are usually too narrow, and its spin splittings have had only one test against measurement (Sakano et al., arXiv:1205.3005)."}, "notes": ["The bands, and so the gap, were made self-consistent with spin–orbit coupling, with no atom moved.", "Coordinates of k are in the reciprocal axes of the conventional cell.", "The remaining notes are on the crystal's structure and ground state.", "The gap in r²SCAN+rVV10 is typically 20 to 30% too narrow, by our tests.", "With spin–orbit coupling a gap in r²SCAN+rVV10 is usually too narrow, so it needn't be nearer the real one than the gap without."], "structure": {"cell": {"a": 13.754, "b": 6.384, "c": 6.272, "beta": 116.35}, "sites": [["Li", "4c", 0.1142, 0, 0.8449], ["In", "4c", 0.1236, 0.5269, 0.3813], ["Te", "2a", 0, 0.2643, 0], ["Te", "4c", 0.2495, 0.2708, 0.7659], ["Se", "2b", 0, 0.764, 0.5]], "relaxed_in": "r²SCAN+rVV10", "starting_structure": "a calculated one from the Open Quantum Materials Database"}, "values": {"r²SCAN_gap_without_the_coupling_eV": 1.89, "r²SCAN_gap_with_the_coupling_eV": 1.71, "valence_top_at": "near k = (0.02, 0, 0)", "conduction_bottom_at": "near k = (0.02, 0, 0)", "valence_split_off_energy_eV": 0.73, "valence_spin_splitting_meV": 4, "valence_spin_splitting_coefficient_α_eV_Å": 0.19, "conduction_spin_splitting_meV": 6, "conduction_spin_splitting_coefficient_α_eV_Å": 0.3}, "ground_state": {"method": "r²SCAN+rVV10", "program": "dft", "energy_above_hull_meV_per_atom": 5, "magnetic_order": "none"}, "notes_on_the_results": {"notes": ["Without the coupling, the valence edge at Γ has three levels within 243 meV. With it, the second pair of levels there lies 151 meV lower than the first, and the third 829 meV lower. That fits one threefold level which the crystal field has split, with a split-off energy of 733 meV, though the levels' orbitals weren't examined.", "Without the coupling, the conduction edge isn't a threefold level that lies clear of the other bands, so it gets no split-off energy.", "Spins at the valence edge: the band's two branches lie 3.8 meV apart. The edge lies 0.011 Å⁻¹ from Γ, where time reversal makes them meet, and under 1 meV higher than the band there. Near Γ they part by 2αk, with a linear coefficient α of 0.19 eV Å along [1 0 0] and 0.11 across it. The spins mix Rashba's pattern with a radial one. Their component along any one axis makes up at most 73% of their squared length, with each direction of k weighted by its splitting squared. But the spin–orbit field that splits the branches keeps less to one axis than the spins do, since they follow it more fully along some axes than along others. The field's share, which is the largest α² over the sum of α² along α's three principal axes, is 62%, and counts as the overall share. Rashba's pattern makes up 65% of the spins' squared length, with the same weights.", "Spins at the conduction edge: the band's two branches lie 5.9 meV apart. The edge lies 0.011 Å⁻¹ from Γ, where time reversal makes them meet, and 1.2 meV lower than the band there. Near Γ they part by 2αk, with a linear coefficient α of 0.30 eV Å along [1 0 0], 0.19 roughly along [1 0 3], and 0.07 at right angles to both. The spins circle round the point at right angles to k, in Rashba's pattern. Their component along any one axis makes up at most 69% of their squared length, with each direction of k weighted by its splitting squared. Rashba's pattern makes up 91% of the spins' squared length, with the same weights."]}, "run_times": {"this_property": ["r²SCAN single point, 2 runs (8 atoms): 13 s (36 k-points) and 39 s (147 k-points) on 4 vCPUs (Intel Xeon).", "r²SCAN single point with band energies, 2 runs (8 atoms, 36 k-points): 23 s (bands at 5 k-points) and 75 s (bands at 93 k-points) on 4 vCPUs (Intel Xeon).", "r²SCAN+SOC single point with band energies (8 atoms, 36 k-points, with a search for the band edges over many further k-points): 20 s on 16 vCPUs (AMD EPYC).", "Together these used 15 vCPU-minutes."]}}